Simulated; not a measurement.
{"formula": "LaIr2PdAl4", "space_group": "R-3m", "property": "electric field gradients and quadrupole couplings", "method": {"name": "r²SCAN", "program": "our DFT code", "known_error": "These runs use's own PAW data, which differ from the ground state's."}, "notes": ["The gradients are for atoms at rest. Vzz is the tensor's principal value of largest size. A coupling is the size of eQVzz/h, for the isotope's tabulated quadrupole moment Q (Stone, IAEA, INDC(NDS)-0833, 2021). A site's number counts its element's sites in the structure's order.", "Spin–orbit coupling is left out, which can move the gradients at and beside Ir. In our tests it moved some heavy elements' by next to nothing, and Bi's in Bi₂Se₃ by over half.", "At La, Pd, Al1 and Al2, a coarser mesh of k-points may change the gradient by up to a quarter, or by 0.04 × 10²¹ V/m² where it is small."], "values": {"sites": {"La": {"Vzz_1e21_V_per_m2": -0.56, "asymmetry": 0.0, "isotope": "139La", "quadrupole_coupling_size_MHz": 2.8, "highest_NQR_line_MHz": 0.6}, "Ir": {"Vzz_1e21_V_per_m2": 3.0, "asymmetry": 0.0, "Vzz_axis": "along c (towards a neighbouring Al)", "isotope": "191Ir", "quadrupole_coupling_size_MHz": 59.2, "highest_NQR_line_MHz": 29.6}, "Pd": {"Vzz_1e21_V_per_m2": 0.97, "asymmetry": 0.0, "isotope": "105Pd", "quadrupole_coupling_size_MHz": 15.4, "highest_NQR_line_MHz": 4.63}, "Al1": {"Vzz_1e21_V_per_m2": 1.46, "asymmetry": 0.0, "isotope": "27Al", "quadrupole_coupling_size_MHz": 5.17, "highest_NQR_line_MHz": 1.55}, "Al2": {"Vzz_1e21_V_per_m2": -0.16, "asymmetry": 0.0, "isotope": "27Al", "quadrupole_coupling_size_MHz": 0.551, "highest_NQR_line_MHz": 0.165}}}, "structure": {"cell": {"a": 4.232, "c": 27.319}, "sites": [["La", "3a", 0, 0, 0], ["Ir", "6c", 0, 0, 0.2291], ["Pd", "3b", 0, 0, 0.5], ["Al", "6c", 0, 0, 0.1318], ["Al", "6c", 0, 0, 0.4081]], "relaxed_in": "r²SCAN", "starting_structure": "a calculated one from the Alexandria database"}, "ground_state": {"method": "r²SCAN", "program": "our DFT code", "energy_above_hull_meV_per_atom": 75, "magnetic_order": "none"}, "notes_on_the_results": {"notes": ["By Löwdin's projections in our DFT code, Ir's d orbitals hold 8.23 electrons, and dxy + dx²−y² − (dxz + dyz)/2 − dz² is −0.02, with z along the axis of Vzz. These counts move charge from anions to cations, so they compare only between sites with like neighbours, and to about 0.03 electron. A positive imbalance makes Vzz more positive, but uneven p orbitals, which aren't counted, often outweigh it.", "The gradient at Pd is what is left of large parts that cancel. In our repeats of gradients over 0.3 × 10²¹ V/m² that passed our other checks, our DFT code's and VASP's sizes differed by over a quarter at 3 of 36 sites of Pd.", "The gradient at Ir is less sure than the known error says."]}, "run_times": {"this_property": ["Our DFT code, r²SCAN single point with electric field gradients (8 atoms, 3,267 k-points): 70 s on 4 vCPUs (Intel Xeon).", "Our DFT code, r²SCAN single point with electric field gradients on a coarser k-mesh as a check (8 atoms, 1,350 k-points): 32 s on 4 vCPUs (Intel Xeon).", "Our DFT code, r²SCAN single point (8 atoms, 722 k-points): 14 s on 4 vCPUs (AMD EPYC).", "Together these used 7.7 vCPU-minutes."]}}